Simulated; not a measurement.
{"formula": "TbSb2", "space_group": "Cmce", "property": "relaxed structure and formation energy", "method": {"name": "r²SCAN+rVV10", "program": "our DFT code", "known_error": "On compounds with a large volume per atom in our tests, it missed measured formation enthalpies by 0.06 eV per atom and volumes by 1.7% on average. Its competing phases and elements may have used one too. Put on one zero, their energies agreed within 0.13 meV per atom in nine of ten, but about one magnetic run in fifty ended in another state."}, "notes": ["A learned potential took the relaxation's first steps, and DFT finished it. No distortion of lower symmetry was looked for, except any that an order of spins or orbitals brings, so the crystal may be unstable against one.", "The values with spin–orbit coupling rest on a further run, with no atom moved. All the others leave it out. The coupling's change in the states at the Fermi level is from a coarse mesh of k-points, which in our tests left it up to 0.06 per eV per atom off.", "The hull is built from a list of measured and predicted phases of these elements, in the same method. Most of those were relaxed by a learned potential and then loosely by DFT, which in a few left the potential's cell as it was.", "The states at the Fermi level are averaged over about 0.1 eV.", "A label such as Sb1 counts that element's sites, in the structure's order.", "Tb is calculated as trivalent, with its 4f electrons held in the core, so their moment and levels are left out. Its PAW file is pslibrary's, regenerated with an added f projector that was set by agreement with VASP.", "Holding 4f in the core leaves false steps in formation energy from one lanthanide to the next. The energy above the hull mostly cancels these steps. A frozen 4f shell overstates the lanthanides' contraction. In our r²SCAN tests against measured cells, insulators' volumes were typically 2% too large with Pr or Nd and 1 to 2% too small with Dy to Tm, against 0.5% too large with Y, La or Lu.", "Its values with spin–orbit coupling are our DFT code's without it, plus the changes that VASP finds in r²SCAN, since our DFT code can't add it with our PAW files that hold 4f electrons in the core."], "values": {"formation_energy_eV_per_atom": -0.914, "energy_above_hull_meV_per_atom": 28, "band_gap_eV": 0.0, "states_at_fermi_level_per_eV_per_atom": 0.25, "unenhanced_sommerfeld_coefficient_mJ_per_K2_per_mol_of_atoms": 0.58, "density_g_per_cm3": 8.1, "volume_Å3_per_atom": 27.5, "magnetic_order_without_4f_moments": "none", "formation_energy_with_spin_orbit_eV_per_atom": -0.914, "band_gap_with_spin_orbit_eV": 0.0, "states_at_fermi_level_with_spin_orbit_per_eV_per_atom": 0.24, "dimensions_of_bonding": 3, "is_polar": false, "nearest_neighbours_Å": {"Sb–Sb": 2.83, "Tb–Sb": 3.09}, "neighbours": {"Tb": "9 Sb at 3.09 to 3.37 Å", "Sb1": "4 Sb (2 at 3.00 and 2 at 3.07 Å) and 4 Tb (2 at 3.24 and 2 at 3.34 Å)", "Sb2": "1 Sb at 2.83 Å and 5 Tb at 3.09 to 3.37 Å"}, "lowest_mixture_of_other_formulas": [{"formula": "TbSb", "space_group": "Fm-3m", "share_of_atoms": 0.667, "formation_energy_eV_per_atom": -1.412, "structure_is_from": "the Materials Project"}, {"formula": "Sb", "share_of_atoms": 0.333}], "energy_above_that_mixture_meV_per_atom": 28}, "structure": {"cell": {"a": 6.14, "b": 5.994, "c": 17.933}, "sites": [["Tb", "8f", 0, 0.1458, 0.1107], ["Sb", "8e", 0.25, 0.3775, 0.25], ["Sb", "8f", 0, 0.1408, 0.4368]], "relaxed_in": "r²SCAN+rVV10", "before_relaxation": {"source": "a calculated one from the Materials Project", "space_group": "Cmce", "cell": {"a": 6.167, "b": 6.028, "c": 18.059}, "sites": [["Tb", "8f", 0, 0.1443, 0.1112], ["Sb", "8e", 0.25, 0.3741, 0.25], ["Sb", "8f", 0, 0.1388, 0.4366]]}}, "notes_on_the_results": {"notes": ["The formation energy is relative to hcp Tb (taken without spin, though weak 5d moments would lower it by about 20 meV per atom) and rhombohedral Sb.", "Learned potentials relaxed some other structures of this formula and put them higher, and DFT didn't calculate them. The nearest is in space group C222, and is estimated to lie about 555 meV per atom higher.", "The relaxed crystal is itself among the listed phases, one from the Materials Project, and the Materials Project or the COD lists a sample in its space group.", "No lower state came from starting with parallel spins.", "Its electrons could fill whole bands, but these overlap the next by at least 0.75 eV."]}, "run_times": {"relaxation_and_ground_state": ["Our DFT code, r²SCAN+rVV10 single point, 2 runs (12 atoms): 17 s (100 k-points, light settings) and 37 s (32 k-points, spin-polarised) on 4 vCPUs (AMD EPYC).", "Our DFT code, r²SCAN+rVV10 single point, 3 runs (12 atoms): from 12 s (100 k-points, spin-polarised, light settings) to 13 s (256 k-points) on 16 vCPUs (AMD EPYC), summing to 37 s.", "Our DFT code, r²SCAN+rVV10 relaxation, 2 runs (12 atoms): 24 s (144 k-points, 6 steps) and 24 s (256 k-points, 5 steps) on 16 vCPUs (AMD EPYC).", "Our DFT code, r²SCAN+rVV10 single point with band energies, 4 runs (12 atoms, 196 k-points): from 15 s (bands at 15 k-points) to 44 s (bands at 401 k-points) on 16 vCPUs (AMD EPYC), summing to 1.7 min."]}}